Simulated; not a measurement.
{"formula": "Ba2AgF8", "space_group": "Immm", "property": "surface energy and band edges", "of": {"face": "(0 1 5)", "termination": "half a plane of Ag, with F at 0.25 Å beneath it as cut"}, "method": {"name": "r²SCAN on a slab, with HSE06 for the band edges that are marked so", "program": "dft"}, "notes": ["The cut leaves half of one plane on each side, and a face that ends in a whole plane can have very different values.", "The cut breaks 20.0 Ba–F (2.65 to 3.14 Å) and 5.7 Ag–F (1.94 to 2.87 Å) bonds per nm², for the two new faces together.", "The slab is bare and stoichiometric. A learned potential (PET-OMat) chose its cut and starting positions, from which r²SCAN relaxed it, with its middle held.", "The remaining notes are on the crystal's structure and ground state.", "Where the moments lie on non-metals, the gap in r²SCAN can be far narrower than a hybrid functional's.", "r²SCAN can choose the wrong magnetic order, or give one to a crystal that really has none."], "caution": "Some of these results are doubtful; see the notes after them.", "structure": {"cell": {"a": 4.692, "b": 5.313, "c": 13.539}, "sites": [["Ag", "2a", 0, 0, 0], ["Ba", "4i", 0, 0, 0.3189], ["F", "4h", 0, 0.1891, 0.5], ["F", "4j", 0.5, 0, 0.2204], ["F", "8l", 0, 0.2412, 0.1072]], "relaxed_in": "r²SCAN", "starting_structure": "a calculated one from the Alexandria database", "slab": {"atoms": 176, "thickness_A": 19.3, "surface_cell": {"a": 9.38, "b": 15.09, "gamma": 81.1}}}, "values": {"surface_energy_J_per_m2": null, "ionisation_energy_eV": null, "electron_affinity_eV": null}, "ground_state": {"method": "r²SCAN", "program": "dft", "energy_above_hull_meV_per_atom": 40, "magnetic_order": "antiferromagnetic"}, "notes_on_the_results": {"notes": ["The slab, or the cell that it's set against, may not have kept the crystal's state of spins and orbitals, since the slab has under a quarter of that cell's gap. So its figures are unreliable, and none is given as a value.", "The remaining notes are on the crystal's structure and ground state.", "Started from a learned potential's guess instead, DFT relaxes the crystal into another form, with space group C2/m and 15.28 Å³ per atom, which is 29 meV per atom lower, and which the energy above the hull doesn't count."], "on_the_method": {"known_error": "None applies, since it gives no value."}}, "run_times": {"this_property": ["The learned potential PET-OMat, first guess at the structure, which DFT may not use (22 atoms): 11 s on 4 vCPUs (AMD EPYC).", "The learned potential PET-OMat, screening and relaxations of candidate slabs, 7 runs: from 11 s (at most 96 atoms) to 12 min (at most 96 atoms, 9 faces) on 16 vCPUs (AMD EPYC), summing to 31 min.", "r²SCAN relaxation in a fixed cell, 7 runs (spin-polarised, cell with vacuum): from 67 s (44 atoms, 8 k-points, 7 steps) to 10 min (176 atoms, 6 k-points, 10 steps) on 16 vCPUs (AMD EPYC), summing to 40 min.", "r²SCAN single point, 17 runs (spin-polarised): from 14 s (22 atoms, 48 k-points) to 18 min (110 atoms, 24 k-points, cell with vacuum) on 16 vCPUs (AMD EPYC), summing to 64 min.", "r²SCAN single point (22 atoms, 32 k-points, spin-polarised): 33 s on 4 vCPUs (AMD EPYC).", "r²SCAN single point (176 atoms, 24 k-points, spin-polarised, cell with vacuum): 23 min on 32 vCPUs (AMD EPYC).", "r²SCAN single point with band energies, 2 runs (bands at 14 k-points, spin-polarised, cell with vacuum): 4.8 min (132 atoms, 4 k-points) and 8.7 min (176 atoms, 6 k-points) on 16 vCPUs (AMD EPYC).", "r²SCAN single point with band energies (22 atoms, 30 k-points, bands at 1 k-point, spin-polarised): 24 s on 4 vCPUs (AMD EPYC).", "HSE06 single point with band energies (22 atoms, 30 k-points, bands at 3 k-points, spin-polarised): 62 s on 16 vCPUs (AMD EPYC).", "HSE06 single point, 2 runs (4 k-points, spin-polarised, cell with vacuum): 8.5 min (88 atoms) and 17 min (110 atoms) on 16 vCPUs (AMD EPYC).", "Together these used 59 vCPU-hours.", "These runs were for 5 cuts of its faces together."]}}